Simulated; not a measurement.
{"formula": "Sc3InAl", "space_group": "Cmcm", "property": "magnetic ground state among collinear orders", "method": {"name": "r²SCAN", "program": "dft", "known_error": "On metals with no moment on V to Ni or in an f shell in our tests, it told rightly whether a magnet has a net moment or is an antiferromagnet in 4 of 7, gave moments to 7 of 18 that have no magnetic order, and made weak magnets' moments several times too large. Its competing phases and elements may have used any of our builds. Put on one zero, their energies agreed within 0.13 meV per atom in nine of ten, but about one magnetic run in fifty ended in another state."}, "notes": ["The moments are spins alone, and a site's is that within a sphere whose radius is about 0.4 of its atom's shortest bond.", "A label such as Sc1 counts that element's sites, in the structure's order."], "caution": "Some of these results are doubtful; see the notes after them.", "structure": {"cell": {"a": 4.483, "b": 21.578, "c": 4.484}, "sites": [["Sc", "4c", 0, 0.0568, 0.25], ["Sc", "4c", 0, 0.25, 0.25], ["Sc", "4c", 0, 0.4431, 0.25], ["In", "4c", 0, 0.6534, 0.25], ["Al", "4c", 0, 0.8464, 0.25]], "relaxed_in": "r²SCAN", "starting_structure": "a calculated one from the Alexandria database"}, "values": {"magnetic_order": "ferrimagnetic", "kind_of_order_is_decided_in_this_method": false, "net_moment_μB_per_formula_unit": 0.15, "magnetisation_T": 0.017, "site_moments_μB": {"Sc1": 0.18, "Sc2": -0.27, "Sc3": 0.18}, "spin_polarisation_at_fermi_level_percent": -19, "list_of_orders": [{"order": "the ground state's order (spins opposed in none of the Sc2–Sc2 pairs at 3.16 Å, all of the Sc2–Sc3 pairs at 4.19 Å and none of the Sc2–Sc2 pairs at 4.47 Å)", "energy_meV_per_magnetic_atom": -3.3}, {"order": "parallel spins", "energy_meV_per_magnetic_atom": 0}, {"order": "another order (0.3 μB on only 1/3 of the Sc)", "energy_meV_per_magnetic_atom": 0.1}]}, "ground_state": {"method": "r²SCAN", "program": "dft", "energy_above_hull_meV_per_atom": 81}, "notes_on_the_results": {"notes": ["By their coarse meshes of k-points, the list's energies can be several meV off.", "The polarisation is averaged over about 0.1 eV, and is negative since it favours the minority spin.", "The magnetic order is undecided, since the lowest states are too close to rank with confidence. One of them has a net moment of 0.8 μB per formula unit, and the values are for another. Spins are parallel out to 3.32 Å, and opposed in all of the Sc2–Sc3 pairs at 4.17 Å and in all of the Sc1–Sc2 pairs at 4.17 Å. DFT often gives a metal weak moments that the real one lacks, so this one's may not be real.", "This is the lowest state found from 41 collinear starts. The list's distances and energies, per Sc, are from rougher runs with fewer k-points, on the structure relaxed from parallel spins. With the two compared states relaxed and with the full k-points, this state lies 3.7 meV per Sc below parallel spins. The list leaves out further states, from +3.7 up."]}}